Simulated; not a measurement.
{"formula": "SiO2", "space_group": "P3_221", "property": "point defect", "of": {"defect": "Ge on Si's site"}, "method": {"name": "DD-RSH-CAM supercell at one k-point, with the atoms relaxed from where r²SCAN left them after a search in PBEsol, and corrected for its size, with r²SCAN's changes of energy in a larger supercell of 162 atoms", "program": "VASP 6.6.1, with our DFT code for the band gap and the permittivities, and pydefect 0.10.1 for the correction", "known_error": "This sort of defect wasn't checked systematically, but donors' levels deeper than 0.1 eV were 0.4 eV from measured ones on average, and anion vacancies' 0.2 eV; those tests had no larger supercell and no relaxation in the hybrid. This method failed a later check on impurities of many sorts, though it would have passed without the cases in Ge. It missed 6 of 24 measured levels, and we allowed at most a fifth. With each missed one put at a band edge, it was off by 19% of the gap on average, and a guess of mid-gap by 28%. That leaves out 82 more, which it hadn't settled or hadn't been run for. Of the 17 in hosts other than Ge it missed 3, and was off by 14%, against that guess's 25%."}, "notes": ["Charges from +2 to −2 were calculated, in a supercell of 72 atoms whose images lie 9.8 Å apart. There, at one mean-value k-point, away from Γ, VASP relaxed 19 defect structures with PBEsol, and then, with r²SCAN, the best at each charge that the defect held. A relaxation stops, often at its first step in the second functional, once it is predicted to gain under 4 meV more in the first or 8 meV in the second, and that gain is counted. One that runs out of steps may have up to 50 meV left. The size correction (after Kumagai and Oba) uses a static permittivity of 4.4 to 4.6 by axis.", "An electron that might trap itself beside it wasn't sought. Only the nearest neighbours are listed, so longer bonds may be left out.", "In our tests on nine oxides of Zn, Cd or main-group metals, DD-RSH-CAM's gap was always wider than the measured one, by 0.7 eV on average. So this gap may be too wide, and levels may lie nearer one edge or both than is given.", "The remaining notes are on the crystal's structure and ground state.", "The gap in r²SCAN is typically 20 to 30% too narrow, by our tests."], "caution": "Some of these results are doubtful; see the notes after them.", "values": {"host_band_gap_eV": 10.94, "stable_charges": null, "transition_levels": [{"charges": "+1/0", "above_valence_band_eV": null, "below_conduction_band_eV": null}, {"charges": "0/-2", "above_valence_band_eV": 9.3, "below_conduction_band_eV": 1.64}]}, "structure": {"cell": {"a": 4.923, "c": 5.418}, "sites": [["Si", "3a", 0.4693, 0, "2/3"], ["O", "6c", 0.1448, 0.7315, 0.5483]], "relaxed_in": "r²SCAN", "starting_structure": "a measured one from the Crystallography Open Database"}, "ground_state": {"method": "r²SCAN", "program": "our DFT code", "energy_above_hull_meV_per_atom": 0, "magnetic_order": "none"}, "notes_on_the_results": {"notes": ["VASP then relaxed the perfect cell and four of the defect's structures in DD-RSH-CAM, on the same lattice. The perfect cell's atoms moved by up to 0.12 Å, which gained 1.12 eV, and the defect's structures were given the same moves beforehand. The valence-band top is the perfect cell's highest level, moved by r²SCAN's step from its k-point to the true top. The gap of 10.94 eV is DD-RSH-CAM's by our DFT code on r²SCAN's structure, plus the 0.09 eV by which relaxing widened it at the cell's k-point. DD-RSH-CAM's share of exact exchange falls from 100% at short range to 42% at long range, which is the inverse of the crystal's electronic permittivity, and is half way between at 0.3 Å.", "The study in r²SCAN has these doubts. A hole traps itself beside it by 0.74 eV, and in the perfect crystal by 0.68 eV, so the defect hardly binds it, and the energy and levels at a charge of +1 aren't counted. The hybrid started only from its structures, so a level beside a charge of +1 isn't settled here either.", "With r²SCAN, VASP also relaxed the states that are stable or nearly so in a larger supercell, of 162 atoms whose images lie 13.8 Å apart, and corrected them likewise. That changed their energies by 0.00 eV at +1, 0.00 eV at 0, −0.05 eV at −1 and +0.31 eV at −2. DD-RSH-CAM wasn't run in that cell, and its energies at those charges are given the same changes. A still larger cell might move a level by up to as much again, either way.", "As the Fermi level rises through the gap, the defect's charge seems to go from +1 to 0, then −2. (+1/0) isn't settled, and came out 1.69 eV above the valence-band top and 9.25 eV below the conduction-band bottom. (0/−2) lies 9.30 eV above the valence-band top and 1.64 eV below the conduction-band bottom. It takes more than one electron at once (negative U), and there the charge −1 lies 0.30 eV higher.", "Counting from the valence-band top, the study from r²SCAN's energies, in HSE06's gap of 7.8 eV, has (+1/0) at 0.74 eV; (0/−2) at 6.82 eV. That puts (+1/0) 7.04 eV and (0/−2) 0.96 eV below HSE06's conduction-band bottom. That study's energy at a charge of +1 isn't plain r²SCAN's, whose self-interaction tends to spread a carrier. The trapped hole's energy is taken from its orbital, as calculated in the same structure without that carrier. Not all of that study's levels are settled.", "At a charge of 0, it has 4 O at 1.70 Å, where Si had 4 O at 1.59 Å. At a charge of +1, with one unpaired electron and 87% of the atoms' spin on one O, it has 4 O at 1.67 to 1.89 Å, where Si had 4 O at 1.59 Å. At a charge of −2, it has 3 O at 1.79 Å, where Si had 4 O at 1.59 Å, and lies 0.3 Å off the site, and one O atom has moved 1.5 Å away from the defect's site.", "The defect's own relaxation in DD-RSH-CAM gained 0.13 eV at +1, 0.03 eV at 0, 0.12 eV at −1 and 0.36 eV at −2. With self-interaction taken out, the study in r²SCAN traps a hole 0.74 eV from the valence-band top, at a charge of +1. Methods can differ by half an eV or more on such a carrier, even on one structure.", "The following capture's numbers are only for information, and aren't settled, since one of its two states isn't counted as stable. At a charge of −2 the defect can capture a hole from the valence-band top, which frees 9.00 eV. The atoms then move, by 8.2 amu^½ Å in mass-weighted distance, and give 3.62 eV to phonons, so the emission peaks at 5.38 eV. Of that relaxation, 0.14 eV is the correction for the cell's size, mostly for the ions' polarisation beyond it. The motion and its forces are only those within the cell. By the forces that set off that motion, the phonons' mean energy is 53 meV, and so the Huang–Rhys factor is 68. That makes the band 1.03 eV wide at half its height in the cold, and 1.17 eV at 300 K. The two states' parabolas cross 2.0 eV up, which is the classical barrier to capture without light. Any error in DD-RSH-CAM's gap passes into these energies. This capture is at the level (−1/−2), 9.00 eV above the valence-band top and 1.94 eV below the conduction-band bottom. That isn't among the levels above, since the state at a charge of −1 misses being stable by 0.30 eV where it comes nearest. In that state, with one unpaired electron and 90% of the atoms' spin on one Ge and two O, it has 4 O at 1.77 to 1.87 Å, where Si had 4 O at 1.59 Å, and lies 0.3 Å off the site, and one O atom has moved 0.7 Å off its site."]}, "run_times": {"this_property": ["Our DFT code, r²SCAN DFPT permittivity and Born charges with their ground state (9 atoms, 5×5×5 k-mesh, 5×5×5 k-mesh for the density and further k-points of its own for the field's response): 7 s on 4 vCPUs (AMD EPYC 9R45).", "Our DFT code, RPA@r²SCAN dielectric matrix at one q-point with its ground state (9 atoms, 9 k-points, 1,021 empty bands, 150 eV screening cutoff): 10 s on 16 vCPUs (AMD EPYC).", "Our DFT code, DD-RSH-CAM single point (9 atoms, 4×4×4 k-mesh): 12 s on 16 vCPUs (AMD EPYC).", "Our DFT code, DD-RSH-CAM's screened stand-in single point with band energies (9 atoms, 4×4×4 k-mesh, bands at 3 k-points): 17 s on 16 vCPUs (AMD EPYC).", "Our DFT code, r²SCAN single point (9 atoms, 5×5×5 k-mesh): 3 s on 4 vCPUs (AMD EPYC).", "Our DFT code, HSE06 single point with band energies (9 atoms, 4×4×4 k-mesh, bands at 3 k-points): 11 s on 16 vCPUs (AMD EPYC).", "Our DFT code, r²SCAN single point with band energies (9 atoms, 180 k-points, bands at 4 k-points): 4 s on 4 vCPUs (AMD EPYC).", "Our DFT code, r²SCAN DFPT Γ-point phonons, permittivity and Born charges with their ground state (9 atoms, 5×5×5 k-mesh, 5×5×5 k-mesh for the density and further k-points of its own for the field's response): 11 s on 16 vCPUs (AMD EPYC).", "pydefect, finite-size charge corrections, 31 runs: 2 to 4 s each on 4 vCPUs (AMD EPYC), summing to 92 s.", "Its runs, timed or not, include those on the perfect crystal, and the semilocal search for the defect's structures."]}}